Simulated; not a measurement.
{"property": "adsorption energy", "adsorbate": "WOCl4", "adsorbate_name": "tetrachlorooxotungsten", "adsorbate_formula": "Cl4OW", "surface": "Ru(0001), with a full layer of H in fcc hollows", "series": ["Adsorption of compounds of W on Ru(0001), with a full layer of H in fcc hollows, changing the ligands", "Adsorption of WOCl4 on Ru(0001), changing how the surface is ended"], "definition": "The energy of the slab with one adsorbate, less those of the relaxed clean slab and the free adsorbate, so that a negative one means binding. It has no zero-point, thermal or spin–orbit term.", "method": "Plane-wave PAW DFT, with a dipole correction and Gaussian smearing of 0.2 eV, extrapolated to none. r²SCAN+rVV10 relaxed the slabs at a cutoff of 570 eV with a shifted 2×2 mesh, and their energies are single points with a shifted 3×3 mesh. rev-vdW-DF2 and vdW-DF2 each relaxed the lowest structure and its references again, with no search of its own (so a looser form may be lower in it) and with the slab scaled to its own lattice, at 510 eV (570 for vdW-DF2). The free adsorbate is in a box, at Γ with 0.01 eV of smearing. The DFT code's cutoffs are the middle of a smooth edge, and its single points have its search for lower electronic states. The slab's runs have no spin, and that with the adsorbate was tested for a magnetic state.", "slab": "The slab was cut from the bulk crystal, with 4 atomic layers. The lowest 2 are held at the bulk's places. Its cell has 64 Ru and 16 H, and one adsorbate on one side, which is 0.99 per nm².", "search": "The learned potential PET-MAD with D3 and another learned potential proposed poses from 208 starts and 48 further moves. DFT took a few steps in 10 trials, and went on to relax 3. The search was for the whole molecule, and didn't look for its reactions, whose products may lie much lower. Starts were put in contact, so a barrier may lie between the gas and a structure here.", "known_errors": "This sort of face wasn't checked against measurements. On others r²SCAN+rVV10 mostly bound small adsorbates too strongly, with mean errors of 23% for atoms, radicals and CO on bare metals, 31% for other molecules there and 41% on bare conducting compounds. Against the RPA on its own structures, on Cu, Ru, Mo and TiN, r²SCAN+rVV10 bound molecules more strongly by 0.42 eV on average (44%, in 38 cases), and atoms and radicals by 0.45 eV (12%, in 17). rev-vdW-DF2 did so by 21% and 13%. In 70 random cases, two searches that were at least as thorough as this one differed by over 0.05 eV in five (by up to 1.2 eV, or about 50%), and in a sixth only one of them found a minimum with the molecule whole. So a lower structure is missed in a few per cent or more. In 25 cases, 1.3 to 2 times the area moved the energy by 0.02 eV on average (1%), and 0.19 at most. On ten metallic faces two more held layers moved CO's and O's energies by 0.06 eV on average (2%), and by 0.13 at most.", "adsorption_energy_eV": {"r²SCAN+rVV10": -0.72, "rev-vdW-DF2": -0.6, "vdW-DF2": -0.6}, "agreement": "The 3 functionals agree on the sign. They span 0.12 eV, or 17% of r²SCAN+rVV10's value.", "log10_of_the_desorption_rate_per_s": {"about": "Only an estimate, which takes the binding energy for the barrier. Its prefactor of 1e16 per second is assumed, and could be off by two or three powers of ten. Each 0.1 eV of error in the energy is about another, and r²SCAN+rVV10 mostly binds too strongly, so the true rate is probably higher, and may lie outside the range. A reaction may come first.", "150 °C": {"r²SCAN+rVV10": 7, "range_over_the_functionals": [7, 9]}, "300 °C": {"r²SCAN+rVV10": 10, "range_over_the_functionals": [10, 11]}}, "in_r²SCAN+rVV10": {"geometry": {"about": "A bond here is a distance within 0.4 Å of the sum of two covalent radii, or 0.3 Å with H.", "binding": "No atom of it is within bonding distance of the surface, and it has no ordinary hydrogen bond.", "pair_that_comes_nearest_to_a_bond_ang": {"adsorbate Cl to surface Ru": 3.73}, "height_of_its_lowest_Cl_over_the_outermost_Ru_ang": 3.72, "its_most_changed_bonds_free_and_adsorbed_ang": {"W–Cl": [[2.286, 2.302], [2.286, 2.302], [2.286, 2.298], [2.286, 2.298]], "W–O": [[1.672, 1.67]]}, "largest_move_in_the_slab_but_for_H_ang": {"Ru": 0.0}, "shortest_distance_to_its_periodic_images_ang": 6.52}, "parts_of_the_energy_eV": {"straining_the_slab": 0.0, "straining_the_adsorbate": 0.01, "joining_the_two_in_those_shapes": -0.73}, "rVV10's_term_within_the_whole_eV": -0.52, "bader_charges_e": {"net_on_the_adsorbate's_atoms": -0.2}, "dipole_of_the_free_adsorbate_debye": 0.61, "work_function_clean_and_covered_eV": [5.08, 5.79], "d_band_centre_of_the_clean_site_from_the_fermi_level_eV": {"Ru": -1.82}, "vibrations": {"about": "Harmonic and unscaled. The slab is fixed. Modes against the surface are rough, and those under 100 cm⁻¹ aren't listed.", "free_per_cm": [1059, 404, 388, 385, 325, 263, 263, 227, 160, 157, 157], "adsorbed_per_cm": [1062, 378, 364, 364, 314, 258, 257, 217, 154, 153, 153], "change_of_zero_point_energy_on_adsorption_eV": 0.01}, "structure": {"about": "In Å, from the slab's nearest atom, with z along the outward normal.", "cell_ang": [[10.788, 0.0, 0.0], [-5.394, 9.343, 0.0], [0.0, 0.0, 28.0]], "adsorbate": ["W 0.68 -3.51 3.28", "O 0.66 -3.49 4.95", "Cl 1.20 -5.69 2.77", "Cl 0.18 -1.34 2.70", "Cl 2.87 -3.01 2.76", "Cl -1.48 -4.02 2.70"], "nearest_atoms_of_the_slab": ["H 0.00 0.00 0.00", "H -2.71 -4.70 0.00", "H 4.06 -2.35 0.00", "H 1.35 -7.04 0.00", "H 1.36 -2.38 0.00", "H 0.02 -4.69 0.00", "H -1.36 -2.35 0.00", "H 2.69 -4.69 0.01", "Ru -1.35 -3.91 -1.02", "Ru 0.00 -1.58 -1.02"]}}, "as_the_other_functionals_relaxed_it": {"rev-vdW-DF2": {"lattice_longer_by_percent": 0.5, "distance_from_its_Cl_to_Ru_ang": 3.8}, "vdW-DF2": {"lattice_longer_by_percent": 3.6, "distance_from_its_Cl_to_Ru_ang": 3.95}}, "orbital_levels_from_the_vacuum_eV": {"about": "An empty level within 1.2 eV of the vacuum is left out.", "r²SCAN+rVV10": {"free_adsorbate": {"highest_filled": -7.93, "lowest_empty": -5.57}}}, "runs_below": "They are those on the slab with its adsorbate, and any that ran out of memory. The references' had like inputs, and are left out with their warnings. The first steps were stopped after six on purpose, which the DFT code can call a failure.", "run_times": ["relaxations with a learned potential, and not DFT (86 atoms): 16 s on one shared H100.", "search for poses with the learned potential PET-MAD-S 1.6.0 and D3 (86 atoms): 1,556 s on 16 vCPUs (AMD EPYC).", "r²SCAN+rVV10 first steps from several poses in the DFT code, 3 runs (86 atoms): 418 to 775 s each on 8 vCPUs (AMD EPYC).", "r²SCAN+rVV10 relaxation, 3 runs (86 atoms): 93 to 398 s each on 8 vCPUs (AMD EPYC, Intel Xeon).", "r²SCAN+rVV10 forces at displaced structures, for vibrations, in the DFT code (86 atoms): 4,502 s on 8 vCPUs (Intel Xeon).", "r²SCAN+rVV10 single point (86 atoms): 790 s on 16 vCPUs (AMD EPYC).", "r²SCAN+rVV10 single point (86 atoms): 578 s on 8 vCPUs (Intel Xeon).", "rev-vdW-DF2 relaxation (86 atoms): 669 s on 8 vCPUs (Intel Xeon).", "rev-vdW-DF2 single point (86 atoms): 107 s on 8 vCPUs (AMD EPYC).", "vdW-DF2 relaxation (86 atoms): 521 s on 8 vCPUs (AMD EPYC).", "vdW-DF2 single point (86 atoms): 362 s on 8 vCPUs (Intel Xeon)."]}